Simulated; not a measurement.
{"formula": "Pd2ZnIn", "space_group": "P4/mmm", "property": "optical response and colour of a metal", "method": {"name": "r²SCAN", "program": "dft", "known_error": "In our tests on 21 metals, its reflectance near 633 nm missed the measured one by 4 percentage points in the median, but by 19 to 28 in copper, TiN and AuAl₂, and in an earlier test by 38 in VN."}, "notes": ["The spectrum is that of independent particles, without local fields or spin–orbit coupling. The free electrons' damping isn't calculated, but taken as 0.1 eV. The transitions between bands are smeared by 0.1 eV, and their lifetimes, which would smooth peaks and dips, are left out.", "A reflectance is a flat surface's at normal incidence, and the colour is that of its mirror reflection in daylight. They and ε are means over polarisations. The film is free-standing and has that mean ε, and the sunlight is AM1.5G. The sphere is far smaller than the wavelength, and a value for a range is a mean over photon energy.", "The lowest plasmon is taken as the first energy at which ε₁ rises through zero with an ε₂ under 2, or under 5 if that zero is sharp. The strongest peak of energy loss can lie far higher. Over 8 eV ε₁ often grazes zero, so the plasmon can be many eV wide, and another zero could have counted. Its energy hasn't been tested against measurement."], "caution": "The crystal's structure or ground state is in some doubt; see the notes after the results.", "values": {"unscreened_plasma_energy_of_free_electrons_eV": 7.74, "least_unscreened_plasma_energy_over_polarisations_eV": 7.39, "polarisation_of_plasmon_and_onset": "along c", "lowest_plasmon_eV": 11.99, "interband_onset_eV": null, "reflectance_percent": {"450 nm": 35, "550 nm": 48, "633 nm": 74, "650 nm": 78}, "permittivity_at_633_nm": {"ε1": -7.5, "ε2": 3.8}, "interband_ε2": {"0.5 eV": 35, "0.75 eV": 11, "1 eV": 4.9, "1.25 eV": 2.9, "1.5 eV": 2.3, "2 eV": 3.1, "3 eV": 7.7, "5 eV": 6.8}, "plasmonic_quality_−ε1/ε2_at_633_nm": 2.0, "colour_CIELAB": {"L*": 77, "a*": 15, "b*": 19, "C*": 24}, "sunlight_absorbed_by_an_opaque_piece_percent": 26, "daylight_through_a_10_nm_film_percent": 60, "width_of_hyperbolic_range_eV": 0.0, "absorption_of_a_small_sphere_in_water_um2_per_um3": {"400 to 700 nm": 34, "700 to 1350 nm": 2.0}, "mean_interband_ε2_from_800_to_2500_nm": 8.5}, "structure": {"cell": {"a": 4.331, "c": 3.364}, "sites": [["Pd", "2e", 0, 0.5, 0.5], ["Zn", "1a", 0, 0, 0], ["In", "1c", 0.5, 0.5, 0]], "relaxed_in": "r²SCAN", "starting_structure": "a calculated one from the Open Quantum Materials Database"}, "ground_state": {"method": "r²SCAN", "program": "dft", "energy_above_hull_meV_per_atom": 42, "magnetic_order": "none"}, "notes_on_the_results": {"notes": ["The free electrons' plasma energy is 7.74 eV (7.4 across c and 8.4 along c). The plasmon is given for light polarised along c, where the crystal conducts best. That polarisation's ε₁ first rises through zero at 3.54 eV, but with an ε₂ of 7.3 that is too damped to count as a plasmon. The lowest zero that is sharp, or has little loss, is the plasmon at 11.99 eV.", "Up to 8 eV, the mean ε₂ of the transitions between bands has local peaks of 7.8 at 3.1 eV and 7.7 at 4.6 eV. For light polarised along c, the ε₂ of the transitions between bands is already over 1 at 0.3 eV, the lowest energy that is looked at, so no onset is given. A clear window, in which it stays under 1 just above the plasmon, is looked for only where the plasmon lies under 5 eV.", "At 633 nm, by axis, ε is −6.5 + 3.9i across c and −9.4 + 3.6i along c. Depending on the polarisation, it reflects 71% across c and 81% along c, a contrast of 10 points.", "Between 0.5 and 5 eV, a small sphere of it in water absorbs with its most prominent peak at 2.20 eV, where its cross-section for each volume is 50 μm² per μm³ and ε is −2.8 + 4.4i for the polarisation that absorbs most. By 5 eV that cross-section has risen further, to 63. The sphere's plasmon needs ε₁ near −3.5 and a small ε₂.", "From 2.45 eV to 3.54 eV, ε₁ is negative for one polarisation and positive for another, and that is the widest of several such stretches. But to count as hyperbolic it has to be larger in size than ε₂ in both, and no such range is 0.05 eV wide. Within that stretch it comes nearest at 2.60 eV, where ε is 0.92 + 6.3i across c and −0.94 + 6.2i along c.", "The remaining notes are on the crystal's structure and ground state.", "Another structure of this formula, one from the Materials Project in space group Fm-3m, lies 16 meV per atom below the crystal."]}, "run_times": {"this_property": ["r²SCAN single point with independent-particle optics (4 atoms, 882 k-points, 441-point k-mesh for the optics, 62 bands, k·p interpolation between the k-points): 61 s on 4 vCPUs (Intel Xeon)."]}}